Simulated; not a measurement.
{"material": "amorphous SiO₂/largely crystalline HfO₂ with an oxide layer of 50% Al and 50% Ba", "family": "dipole layers between amorphous silica and largely crystalline hafnia", "design": {"dopant": "Ba", "codopant": "Al", "share": 50}, "added_cations_1e14_per_cm2": {"Al": 3.63, "Ba": 3.63}, "method": "Learned potentials made this structure. NEP89 quenched the two films, and PET-MAD relaxed them, and then, with every mass set to 25 u, melted the middle of the stack at 5000 K, held it at 3200 K for 4.5 ps, cooled it to 1400 K in 9 ps and then to 100 K, and relaxed it. r²SCAN at 500 eV (PAW, Γ point, dipole correction) then relaxed it for up to 12 steps, towards 0.12 eV/Å. Atoms tagged 0 stayed where the potentials put them, and those tagged 2 moved as one body. The undoped stacks' and crystalline oxides' values were calculated beforehand in the DFT code, with the same PAW files. A threshold shift is the vacuum step of a blank, which is the same stack with a layer of HfO₂, less this stack's.", "check_against_measurements": "This method missed its check: for six elements, differences between mean shifts were 0.32 V off, where 0.25 was allowed and predicting no change gives 0.44. That supports a large change's direction, and not its size. The other quantities are unchecked. Measured with Al alone, in other stacks: +40 mV for each 10¹⁴/cm² (Suarez-Segovia et al., IEEE Electron Device Letters), and +0.12 V for 0.56 nm of its oxide (Zheng et al., IEEE Transactions on Electron Devices, 2022). No measured shift was compared for Ba.", "limits": "There is no silicon channel, gate metal or fixed charge, and the layer was put at the interface by hand. The potentials have no explicit long-range electrostatics. PET-MAD's energies favour large dipoles more than r²SCAN's do, so it probably exaggerates differences between layers. The slab's free faces can set its gap. The melt's height is fixed by an assumed volume for each oxide, which the added thickness mostly repeats.", "note": "This is one small glass. Its step scatters from glass to glass by 0.6 to 1.2 V, depending on the layer, so only the mean of many is a prediction. A state's shares are as the DFT code divides it among the atoms, and another division would give other shares.", "zero_of_the_shifts": "The blank only adds HfO₂ to HfO₂, which should shift nothing, yet its vacuum step lies 0.26 ± 0.05 V from that of the stack with no layer, for an unknown cause. So the zero of these shifts is unsure by about that much, and those from the blank were mostly more negative than the measured ones.", "threshold_shift_of_all_cells_V": {"mean": -0.695, "standard_error": 0.081, "cells": 128, "mean_from_the_stack_with_no_layer": -0.43}, "r2SCAN": {"vacuum_step_hafnia_less_silica_eV": -0.437, "slab_gap_eV": 3.536, "highest_filled_state_shares": {"Si": 0.0, "O": 0.94, "Hf": 0.03, "Al": 0.0, "Ba": 0.02}, "lowest_empty_state_shares": {"Si": 0.01, "O": 0.47, "Hf": 0.46, "Al": 0.01, "Ba": 0.05}, "threshold_shift_V": -0.414, "largest_force_left_eV_per_angstrom": 0.09, "dopants": {"Al": {"effective_coordination_number": 4.32, "oxygen_bond_angstrom": 1.805, "share_of_its_oxygens_on_Si": 0.27, "share_of_its_oxygens_on_Hf": 0.67}, "Ba": {"effective_coordination_number": 5.25, "oxygen_bond_angstrom": 2.704, "share_of_its_oxygens_on_Si": 0.36, "share_of_its_oxygens_on_Hf": 0.73}}, "Si_O_Si_bridges": 44, "oxygens_on_one_Si": 8, "O_O_bonds": 0}, "structure_from_the_learned_potentials": {"cell_angstrom": [10.5, 10.5, 29.0], "elements": "Si O Si O O O O O O Si O O O O Si Si O Si O Si O O O O Si O Si Si O O Si O O Si Si Si O O O Si O Si O O O Si Si Si Si O O O O O O O O O O O Si Si O O Si O O Si O O O O O O O Hf Hf O O Hf O O O Hf O O Hf O Hf O O Hf O Hf O O Hf Hf O O Hf O O Hf O O O O Hf Hf Hf O O O O O Hf O Hf O O O O O O O O Hf Hf O O O Hf Hf Hf O O O O O O Hf Hf O O O Al O Al O O Ba O Ba O O Ba O O Al Ba Al", "tags": "000101000011010100011110011110011111011001010010000110010001110111100011112121111121212121212111112212112121222211122122222112111221221212221222111111111111111111", "positions_angstrom": [[9.522, 5.212, 6.4], [1.116, 10.161, 7.61], [8.882, 2.516, 6.393], [2.071, 9.576, 11.697], [2.77, 6.05, 5.567], [8.234, 3.186, 12.336], [8.828, 3.955, 5.616], [6.67, 3.954, 8.966], [2.35, 8.626, 5.685], [1.227, 9.735, 6.021], [0.218, 7.884, 12.478], [9.646, 5.425, 12.429], [7.623, 1.512, 6.126], [4.622, 8.244, 10.096], [9.323, 7.994, 6.339], [3.389, 4.395, 9.129], [2.025, 3.406, 5.305], [4.542, 7.228, 8.85], [2.175, 1.933, 7.356], [2.978, 0.219, 11.001], [8.442, 1.18, 10.592], [0.789, 1.795, 9.547], [2.49, 1.704, 11.539], [5.944, 7.46, 8.032], [6.15, 8.318, 6.652], [4.528, 10.479, 11.412], [9.381, 6.998, 12.113], [10.07, 8.004, 9.465], [2.862, 0.26, 9.389], [8.635, 5.38, 7.767], [1.447, 2.0, 5.898], [6.878, 9.614, 10.354], [6.176, 2.269, 10.963], [5.824, 2.456, 16.729], [9.434, 4.034, 11.663], [1.445, 2.7, 10.744], [1.71, 0.561, 5.177], [4.29, 3.098, 9.433], [5.767, 8.461, 12.496], [3.375, 7.465, 6.136], [9.518, 6.581, 5.557], [7.527, 1.821, 11.791], [7.717, 8.217, 6.232], [4.244, 5.74, 9.507], [3.365, 7.484, 7.761], [2.111, 4.739, 6.281], [1.621, 7.979, 11.555], [8.258, 4.146, 8.743], [6.875, 0.624, 7.292], [3.033, 4.495, 7.576], [9.944, 7.774, 7.846], [4.029, 3.202, 14.318], [0.308, 3.181, 11.759], [5.924, 9.937, 6.744], [8.842, 2.826, 7.991], [9.607, 9.503, 9.886], [4.935, 7.755, 5.68], [0.576, 4.932, 6.779], [10.242, 9.147, 5.651], [1.09, 7.8, 9.986], [8.228, 10.309, 9.759], [5.822, 2.653, 9.425], [5.98, 1.523, 8.284], [9.121, 7.111, 10.489], [5.496, 9.183, 11.105], [9.047, 4.3, 10.124], [7.329, 0.834, 13.019], [1.67, 0.915, 8.508], [10.326, 1.927, 6.021], [8.086, 10.448, 8.137], [2.151, 4.071, 10.154], [2.672, 6.921, 12.006], [7.015, 7.429, 17.68], [1.359, 0.384, 16.624], [1.465, 4.696, 23.818], [1.279, 10.306, 18.607], [8.47, 6.141, 22.288], [10.078, 1.155, 18.333], [8.372, 8.858, 19.968], [8.54, 10.318, 18.723], [5.507, 4.018, 16.545], [1.635, 1.251, 19.981], [6.713, 2.306, 21.812], [10.078, 2.7, 19.711], [1.459, 2.253, 23.755], [3.344, 5.792, 15.18], [3.214, 3.549, 23.394], [1.61, 6.325, 20.07], [6.715, 3.556, 23.398], [1.295, 3.774, 20.08], [4.968, 9.947, 23.815], [3.197, 2.928, 19.706], [10.212, 7.548, 21.797], [3.302, 7.818, 19.63], [8.345, 1.192, 20.188], [1.356, 8.78, 19.923], [4.979, 10.478, 18.341], [3.819, 7.599, 15.945], [6.718, 10.275, 22.001], [8.471, 9.953, 23.812], [6.607, 2.809, 19.862], [3.218, 5.02, 22.003], [4.874, 9.341, 16.54], [6.702, 7.52, 19.701], [10.215, 10.275, 21.991], [4.948, 3.829, 19.863], [3.213, 2.298, 21.807], [6.943, 10.075, 17.638], [4.968, 0.89, 22.292], [10.218, 8.802, 23.381], [1.466, 0.887, 22.28], [10.207, 2.302, 21.801], [1.69, 2.97, 15.601], [2.725, 4.138, 18.082], [8.441, 6.378, 20.107], [8.466, 2.26, 23.764], [4.968, 6.138, 22.291], [8.387, 3.751, 19.745], [3.22, 8.801, 23.385], [6.728, 7.554, 21.806], [3.222, 7.547, 21.802], [3.22, 10.271, 21.994], [4.962, 4.699, 23.823], [3.251, 7.139, 17.785], [5.879, 7.463, 15.125], [1.468, 7.505, 23.75], [4.972, 1.255, 20.003], [0.233, 2.036, 16.455], [10.204, 7.538, 19.604], [8.478, 7.51, 23.763], [6.717, 5.026, 22.009], [5.24, 8.952, 19.63], [8.466, 0.894, 22.286], [1.467, 6.133, 22.284], [3.431, 4.01, 15.965], [4.961, 2.256, 23.768], [6.316, 1.588, 15.468], [4.973, 7.506, 23.761], [8.467, 4.704, 23.819], [10.217, 5.02, 21.998], [4.964, 6.519, 20.175], [6.723, 8.803, 23.391], [10.214, 3.55, 23.39], [1.469, 9.947, 23.805], [9.234, 1.282, 15.367], [6.914, 2.277, 17.937], [7.669, 0.746, 14.752], [3.166, 9.75, 18.529], [6.84, 8.211, 13.83], [10.462, 3.582, 17.838], [7.487, 9.436, 15.026], [0.112, 8.717, 15.319], [0.032, 6.224, 18.109], [8.192, 5.081, 17.495], [2.511, 8.663, 15.062], [10.093, 9.081, 18.066], [3.553, 0.698, 14.731], [4.386, 1.765, 17.251], [8.264, 7.484, 13.147], [1.26, 5.027, 18.727], [4.224, 5.219, 12.747], [6.54, 8.67, 16.455]]}, "structure_after_r2SCAN": {"cell_angstrom": [10.5, 10.5, 29.0], "elements": "Si O Si O O O O O O Si O O O O Si Si O Si O Si O O O O Si O Si Si O O Si O O Si Si Si O O O Si O Si O O O Si Si Si Si O O O O O O O O O O O Si Si O O Si O O Si O O O O O O O Hf Hf O O Hf O O O Hf O O Hf O Hf O O Hf O Hf O O Hf Hf O O Hf O O Hf O O O O Hf Hf Hf O O O O O Hf O Hf O O O O O O O O Hf Hf O O O Hf Hf Hf O O O O O O Hf Hf O O O Al O Al O O Ba O Ba O O Ba O O Al Ba Al", "tags": "000101000011010100011110011110011111011001010010000110010001110111100011112121111121212121212111112212112121222211122122222112111221221212221222111111111111111111", "positions_angstrom": [[9.522, 5.212, 6.4], [1.116, 10.161, 7.61], [8.882, 2.516, 6.393], [2.052, 9.596, 11.65], [2.77, 6.05, 5.567], [8.22, 3.174, 12.319], [8.828, 3.955, 5.616], [6.67, 3.954, 8.966], [2.35, 8.626, 5.685], [1.227, 9.735, 6.021], [0.269, 7.839, 12.431], [9.617, 5.41, 12.432], [7.623, 1.512, 6.126], [4.59, 8.313, 10.022], [9.323, 7.994, 6.339], [3.376, 4.405, 9.134], [2.025, 3.406, 5.305], [4.542, 7.228, 8.85], [2.175, 1.933, 7.356], [2.986, 0.221, 10.973], [8.449, 1.231, 10.516], [0.79, 1.787, 9.548], [2.488, 1.696, 11.526], [5.944, 7.46, 8.032], [6.15, 8.318, 6.652], [4.53, 10.483, 11.404], [9.413, 6.989, 12.094], [10.076, 8.008, 9.462], [2.889, 0.28, 9.363], [8.635, 5.38, 7.767], [1.447, 2.0, 5.898], [6.869, 9.66, 10.301], [6.154, 2.283, 10.934], [5.684, 2.631, 16.416], [9.432, 4.018, 11.658], [1.447, 2.7, 10.744], [1.71, 0.561, 5.177], [4.274, 3.103, 9.401], [5.807, 8.368, 12.34], [3.375, 7.465, 6.136], [9.518, 6.581, 5.557], [7.515, 1.829, 11.717], [7.717, 8.217, 6.232], [4.254, 5.744, 9.505], [3.365, 7.484, 7.761], [2.111, 4.739, 6.281], [1.66, 7.985, 11.507], [8.258, 4.146, 8.743], [6.875, 0.624, 7.292], [3.033, 4.495, 7.576], [9.944, 7.774, 7.846], [3.904, 3.344, 14.066], [0.299, 3.161, 11.759], [5.924, 9.937, 6.744], [8.842, 2.826, 7.991], [9.604, 9.501, 9.902], [4.935, 7.755, 5.68], [0.576, 4.932, 6.779], [10.242, 9.147, 5.651], [1.103, 7.814, 9.945], [8.241, 10.326, 9.746], [5.802, 2.664, 9.405], [5.98, 1.523, 8.284], [9.137, 7.095, 10.473], [5.494, 9.205, 11.034], [9.053, 4.298, 10.12], [7.307, 0.771, 12.868], [1.67, 0.915, 8.508], [10.326, 1.927, 6.021], [8.086, 10.448, 8.137], [2.126, 4.069, 10.132], [2.764, 6.965, 11.888], [6.887, 7.592, 17.439], [1.252, 0.625, 16.349], [1.31, 4.926, 23.522], [1.148, 10.53, 18.338], [8.315, 6.372, 21.991], [9.958, 1.382, 18.073], [8.228, 9.097, 19.674], [8.396, 10.547, 18.433], [5.39, 4.195, 16.223], [1.538, 1.487, 19.681], [6.558, 2.536, 21.516], [9.873, 2.952, 19.422], [1.304, 2.483, 23.459], [3.27, 5.937, 14.938], [3.059, 3.779, 23.098], [1.444, 6.551, 19.768], [6.56, 3.786, 23.102], [1.099, 4.021, 19.791], [4.813, 10.177, 23.518], [2.983, 3.169, 19.453], [10.057, 7.778, 21.5], [3.148, 8.038, 19.345], [8.197, 1.429, 19.888], [1.2, 9.015, 19.648], [4.828, 10.686, 18.059], [3.666, 7.761, 15.695], [6.563, 10.506, 21.705], [8.316, 10.184, 23.516], [6.417, 3.014, 19.56], [3.063, 5.25, 21.706], [4.737, 9.491, 16.26], [6.548, 7.728, 19.436], [10.06, 10.505, 21.694], [4.766, 4.029, 19.545], [3.058, 2.529, 21.51], [6.792, 10.257, 17.367], [4.813, 1.12, 21.996], [10.063, 9.032, 23.084], [1.311, 1.117, 21.983], [10.052, 2.532, 21.504], [1.5, 3.196, 15.288], [2.538, 4.332, 17.776], [8.298, 6.607, 19.822], [8.311, 2.49, 23.468], [4.813, 6.368, 21.995], [8.183, 3.985, 19.409], [3.064, 9.031, 23.088], [6.573, 7.784, 21.509], [3.067, 7.777, 21.506], [3.065, 10.502, 21.698], [4.807, 4.929, 23.526], [3.05, 7.325, 17.514], [5.778, 7.55, 14.938], [1.313, 7.736, 23.454], [4.843, 1.448, 19.71], [0.092, 2.246, 16.188], [10.042, 7.769, 19.307], [8.323, 7.74, 23.466], [6.562, 5.256, 21.712], [5.085, 9.156, 19.331], [8.311, 1.124, 21.99], [1.312, 6.363, 21.987], [3.274, 4.157, 15.705], [4.806, 2.486, 23.472], [6.21, 1.744, 15.174], [4.818, 7.736, 23.464], [8.312, 4.934, 23.523], [10.062, 5.25, 21.702], [4.808, 6.732, 19.879], [6.568, 9.034, 23.094], [10.058, 3.78, 23.094], [1.314, 10.177, 23.509], [9.125, 1.346, 15.162], [6.747, 2.437, 17.643], [7.555, 0.806, 14.606], [3.02, 9.948, 18.217], [6.838, 8.244, 13.711], [10.288, 3.816, 17.543], [7.419, 9.509, 14.873], [-0.044, 8.993, 15.112], [-0.134, 6.462, 17.804], [8.041, 5.294, 17.156], [2.37, 8.812, 14.792], [9.951, 9.316, 17.774], [3.368, 0.848, 14.495], [4.236, 1.946, 16.91], [8.314, 7.519, 13.133], [1.084, 5.258, 18.417], [4.46, 5.406, 12.704], [6.391, 8.811, 16.25]]}, "run_times": ["melt and quench of 2 cells with the learned potential PET-MAD, 64 runs (162 atoms): 2,515 to 5,271 s each on 4 vCPUs (AMD EPYC, Intel Xeon).", "r²SCAN relaxation, 128 runs (162 atoms): 84 to 915 s each on 16 vCPUs (AMD EPYC, Intel Xeon).", "HSE06 single point, 4 runs (162 atoms): 379 to 1,149 s each on 16 vCPUs (AMD EPYC, Intel Xeon)."]}